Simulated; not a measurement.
{"formula": "La2Zn2In", "space_group": "Cmmm", "property": "plasma frequency and Fermi velocity", "method": {"name": "r²SCAN", "program": "The DFT code and BoltzTraP2 26.3.1", "known_error": "In our tests on 28 metals, its plasma frequencies missed the measured ones by 13% in the median and were mostly too high, most of all in the magnets Fe and FeSn, at 1.7 and 2.6 times the measured."}, "notes": ["BoltzTraP2 interpolated the bands from 688 irreducible k-points. The sums over the Fermi surface are at 300 K, without spin–orbit coupling. The plasma frequency is Drude's, unscreened. All electrons are taken to have one mean free path λ, which isn't calculated. Correlations that make electrons heavier are left out.", "These are the figures of the magnetic order that is given, and can change much with that order."], "caution": "The crystal's structure or ground state is in some doubt; see the notes after the results.", "structure": {"cell": {"a": 4.593, "b": 14.288, "c": 3.946}, "sites": [["La", "4i", 0, 0.1225, 0], ["Zn", "4j", 0, 0.2966, 0.5], ["In", "2c", 0.5, 0, 0.5]], "relaxed_in": "r²SCAN", "starting_structure": "a calculated one from the Alexandria database"}, "values": {"plasma_frequency_eV": 3.61, "rms_fermi_velocity_1e5_m_per_s": 3.82, "resistivity_times_mean_free_path_1e-16_ohm_m2": 15.4, "lowest_plasma_frequency_eV": 3.08, "highest_plasma_frequency_eV": 4.25, "resistivity_times_mean_free_path_along_best_axis_1e-16_ohm_m2": 11.0, "resistivity_times_mean_free_path_along_worst_axis_1e-16_ohm_m2": 19.9, "spin_polarisation_of_current_percent": -4}, "ground_state": {"method": "r²SCAN", "program": "dft", "energy_above_hull_meV_per_atom": 22, "magnetic_order": "ferromagnetic", "kind_of_order_is_decided_in_this_method": false}, "notes_on_the_results": {"notes": ["The plasma frequency is 4.25 eV along c, 3.39 along b and 3.08 along a, with a root mean square of 3.61.", "The resistivity times λ is 11.0 × 10⁻¹⁶ Ω m² along c, 18.5 along b and 19.9 along a, with a harmonic mean of 15.4.", "The mean plasma frequency is 2.50 eV for the majority spin and 2.60 eV for the minority spin, which add in squares. In these sums the two spins have 0.44 and 0.44 states per eV and atom, with root-mean-square velocities of 3.75 and 3.89 × 10⁵ m/s. With one relaxation time, the current's spin polarisation is 4%, in favour of the minority spin.", "The remaining notes are on the crystal's structure and ground state.", "The magnetic order is undecided, since the lowest states are too close to rank with confidence. DFT often gives a metal weak moments that the real one lacks, so this one's may not be real."]}, "run_times": {"this_property": ["r²SCAN single point with band energies, 5 runs (5 atoms, 672 k-points, spin-polarised): from 15 s (bands at 110 k-points) to 26 s (bands at 320 k-points) on 16 vCPUs (AMD EPYC), summing to 1.8 min.", "BoltzTraP2, band interpolation and Boltzmann transport, 3 runs (5 atoms, 11 bands): from 5 s (110 irreducible k-points) to 6 s (688 irreducible k-points) on 4 vCPUs (AMD EPYC), summing to 16 s.", "Together these used 30 vCPU-minutes."]}}